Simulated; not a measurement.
{"formula": "BaCa(CO3)2", "space_group": "P2_1/m", "property": "infrared spectrum", "method": {"name": "r²SCAN, from the harmonic vibrations at Γ and the Born charges", "program": "dft", "known_error": "In our tests of r²SCAN on 200 measured infrared and Raman lines of 41 crystals, half of the frequencies were within 1.6% and nine in ten within 7%, soft ones worst, but no intensity was compared with a measurement."}, "notes": ["By symmetry, the optical modes are 18Ag + 12Bg, seen in Raman spectra alone; and 11Au + 16Bu, seen in infrared spectra alone.", "The lines are at their harmonic, transverse frequencies. Stability away from Γ wasn't calculated. Only some are described one by one, mostly the strongest. Intensities are areas, averaged over directions and for a mole of the formula as it's written. A relative one has the largest as 100, and is null where symmetry forbids the line. Brackets give the direction of the field that is absorbed. Only the main shares of the kinetic energy are given. A line with no motion named may still stretch bonds.", "The remaining notes are on the crystal's structure and ground state.", "The gap in r²SCAN is typically 20 to 30% too narrow, by our tests."], "caution": "Some of these results are doubtful; see the notes after them.", "structure": {"cell": {"a": 6.54, "b": 5.248, "c": 8.093, "beta": 106.2}, "sites": [["Ba", "2e", 0.2102, 0.25, 0.3518], ["Ca", "2e", 0.3038, 0.25, 0.8767], ["C", "2e", 0.7478, 0.25, 0.399], ["C", "2e", 0.7531, 0.25, 0.8854], ["O", "2e", 0.64, 0.25, 0.5086], ["O", "2e", 0.9374, 0.25, 0.8638], ["O", "4f", 0.1923, 0.5382, 0.6538], ["O", "4f", 0.3475, 0.5393, 0.1064]], "relaxed_in": "r²SCAN", "starting_structure": "a measured one from the Crystallography Open Database"}, "values": {"infrared_active_lines": 27, "strongest_line_cm-1": 1466, "its_intensity_km_per_mol": 2064, "total_intensity_km_per_mol": 7176, "highest_polar_longitudinal_frequency_cm-1": 1593, "lines": [{"frequency_cm-1": 72, "symmetry": "Ag", "relative_intensity": null, "raman_active": true, "kinetic_energy": "Ba 68%, O 18%"}, {"frequency_cm-1": 182, "symmetry": "Bu (⊥ b)", "relative_intensity": 10, "raman_active": false, "kinetic_energy": "O 64%, Ba 18%", "motion": "shifts CO₃ groups"}, {"frequency_cm-1": 242, "symmetry": "Bu (⊥ b)", "relative_intensity": 13, "raman_active": false, "kinetic_energy": "Ca 50%, O 42%"}, {"frequency_cm-1": 286, "symmetry": "Au (∥ b)", "relative_intensity": 15, "raman_active": false, "kinetic_energy": "O 54%, Ca 43%"}, {"frequency_cm-1": 302, "symmetry": "Bu (⊥ b)", "relative_intensity": 13, "raman_active": false, "kinetic_energy": "Ca 59%, O 35%"}, {"frequency_cm-1": 1363, "symmetry": "Au (∥ b)", "relative_intensity": 97, "raman_active": false, "kinetic_energy": "C 74%, O 26%", "motion": "stretches C–O antisymmetrically"}, {"frequency_cm-1": 1400, "symmetry": "Au (∥ b)", "relative_intensity": 40, "raman_active": false, "kinetic_energy": "C 73%, O 27%", "motion": "stretches C–O antisymmetrically"}, {"frequency_cm-1": 1466, "symmetry": "Bu (⊥ b)", "relative_intensity": 100, "raman_active": false, "kinetic_energy": "C 72%, O 28%", "motion": "stretches C–O antisymmetrically"}, {"frequency_cm-1": 1520, "symmetry": "Bu (⊥ b)", "relative_intensity": 29, "raman_active": false, "kinetic_energy": "C 71%, O 29%", "motion": "stretches C–O antisymmetrically"}, {"frequency_cm-1": 1524, "symmetry": "Ag", "relative_intensity": null, "raman_active": true, "kinetic_energy": "C 72%, O 28%", "motion": "stretches C–O antisymmetrically"}], "all_absorbing_lines_cm-1": [82, 93, 109, 121, 133, 149, 153, 182, 193, 218, 230, 242, 255, 286, 302, 675, 692, 697, 721, 854, 867, 1091, 1096, 1363, 1400, 1466, 1520], "their_relative_intensities": [1, 2, 4, 3, 0, 1, 0, 10, 5, 0, 2, 13, 1, 15, 13, 0, 1, 0, 0, 4, 2, 1, 1, 97, 40, 100, 29]}, "ground_state": {"method": "r²SCAN", "program": "dft", "energy_above_hull_meV_per_atom": 0, "magnetic_order": "none"}, "notes_on_the_results": {"notes": ["The second strongest line, at 1363 cm⁻¹, is 97% as strong as the strongest, so a small error could make them change places.", "The Born charges, as means over directions and each element's atoms, are 2.62 for Ba, 2.59 for Ca, 2.18 for C and −1.59 for O."]}, "run_times": {"this_property": ["r²SCAN DFPT Γ-point phonons, permittivity and Born charges with their ground state (20 atoms, 36 k-points): 3.2 min on 16 vCPUs (AMD EPYC)."]}}